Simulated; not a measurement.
{"material": "amorphous Be₀.₆Hf₀.₄O₁.₄ on Ge", "family": "amorphous insulators on silicon, germanium and other cubic channels", "design": {"channel": "Ge", "host": "Be", "guest": "Hf", "share": 0.4, "nitrogen": 0}, "what": "one cell of amorphous Be₀.₆Hf₀.₄O₁.₄", "formula": "Be30Hf20O70", "method": "Quenched from the melt with the learned potential PET-MAD, which also gave the vibrations, and relaxed with its cell in r²SCAN (our DFT code). The gap with vibrations is from one snapshot, so its difference from the gap at rest is noisy. A gap is at Γ. It passes over one filled level for every 20 anions, and up to as many empty ones that are spread over fewer than ten atoms. The optical permittivity is from r²SCAN in VASP.", "check_against_measurements": {"summary": "This method failed its check, against internal photoemission from one group on 12 channels and photoemission from seven groups on silicon. Between channels, a change in the insulator's conduction edge over the channel's valence edge was 0.68 eV off (root mean square), where 0.5 was allowed and predicting no change gives 0.70. A change of insulator was 0.69 eV off for electrons, against 0.64, and 0.87 for holes, against 0.92. Without silica, both were about twice as far off as predicting no change. Against internal photoemission, the conduction edges of insulators other than silica lay 0.5 eV too low on silicon, on average, and 0.5 eV too high on germanium. Barriers for holes were 0.7 eV too high on average, and Al₂O₃'s and HfO₂'s on silicon 0.9 to 2.3 eV too high. Nine of the alloy channels weren't compared, SiGe among them. The channel's gap, which the barrier for electrons subtracts, is unchecked, as are the density, the permittivity and the bonds.", "properties": {}}, "caveats": ["By our own rule, a cell is partly crystallised if its cations' strongest Bragg peak is over half a perfect crystal's. Glassy ones have 0.15 to 0.4 of it, and some lie between.", "The hybrid's gaps of these glasses can miss those of real films by about 2 eV either way. Silica's is 9.9 eV against a measured 8.9 (Afanas'ev and Stesmans, 2000)."], "quench_ps": 14.1, "partly_crystallised": false, "density_g_cm3": 6.377, "optical_permittivity_zz": 3.547, "gap_ev": {"r2scan": 4.994, "hse06": 6.127, "dielectric_dependent_pbe0": 7.21, "dielectric_dependent_pbe0_with_vibrations": 7.133}, "cations": {"Be": {"anions_around": 3.5, "median_bond_angstrom": 1.601}, "Hf": {"anions_around": 6.45, "median_bond_angstrom": 2.109}}, "largest_force_left_ev_angstrom": 0.048, "structure_from_learned_potential": {"lattice_angstrom": [[10.902, 0.0, 0.0], [0.0, 10.902, 0.0], [0.0, 0.0, 10.902]], "sites_fractional": [["O", 0.9305, 0.1933, 0.7378], ["O", 0.3696, 0.2357, 0.8295], ["O", 0.5993, 0.0701, 0.8497], ["O", 0.1638, 0.9097, 0.2958], ["O", 0.8069, 0.7262, 0.9163], ["O", 0.0547, 0.9654, 0.0867], ["O", 0.3057, 0.1003, 0.2907], ["Hf", 0.0014, 0.9863, 0.2578], ["Hf", 0.9079, 0.5732, 0.8225], ["Hf", 0.3403, 0.4032, 0.1601], ["O", 0.5299, 0.9321, 0.0357], ["O", 0.53, 0.9989, 0.579], ["O", 0.5947, 0.8438, 0.2533], ["O", 0.5801, 0.3643, 0.435], ["Be", 0.0833, 0.8381, 0.034], ["O", 0.1906, 0.8036, 0.7202], ["Be", 0.3212, 0.8464, 0.7661], ["Be", 0.1915, 0.6711, 0.6681], ["Hf", 0.7394, 0.2057, 0.7847], ["Hf", 0.2016, 0.6054, 0.9798], ["O", 0.589, 0.2111, 0.6572], ["Hf", 0.6348, 0.4772, 0.2909], ["Hf", 0.6956, 0.6255, 0.0295], ["Be", 0.2301, 0.0207, 0.6205], ["Hf", 0.5909, 0.1804, 0.4779], ["Hf", 0.0805, 0.3131, 0.6589], ["Be", 0.8626, 0.4081, 0.5839], ["O", 0.1564, 0.3246, 0.8287], ["O", 0.6845, 0.8232, 0.6916], ["Be", 0.0676, 0.5101, 0.2262], ["Be", 0.4454, 0.6875, 0.5712], ["Be", 0.257, 0.9833, 0.3689], ["O", 0.4287, 0.7967, 0.6712], ["O", 0.0247, 0.856, 0.9057], ["Hf", 0.4641, 0.0694, 0.16], ["Hf", 0.3937, 0.4147, 0.4818], ["Be", 0.2414, 0.806, 0.2166], ["O", 0.464, 0.4294, 0.6691], ["O", 0.7618, 0.0411, 0.6628], ["O", 0.3369, 0.468, 0.9734], ["Hf", 0.9082, 0.1028, 0.5646], ["O", 0.8851, 0.8364, 0.2713], ["Be", 0.9285, 0.5122, 0.3653], ["O", 0.964, 0.7288, 0.7252], ["O", 0.7952, 0.2262, 0.9658], ["Be", 0.5614, 0.7584, 0.3575], ["O", 0.4422, 0.486, 0.2966], ["O", 0.7067, 0.8907, 0.455], ["O", 0.0336, 0.5658, 0.9523], ["Hf", 0.3177, 0.4169, 0.7809], ["Be", 0.7955, 0.1055, 0.0551], ["O", 0.6413, 0.1141, 0.0875], ["Be", 0.0249, 0.9907, 0.9558], ["Be", 0.8891, 0.699, 0.2469], ["O", 0.1138, 0.6645, 0.5394], ["O", 0.4042, 0.2171, 0.498], ["O", 0.4647, 0.2589, 0.1261], ["O", 0.7607, 0.4946, 0.9127], ["Be", 0.6332, 0.9453, 0.3404], ["O", 0.1178, 0.1187, 0.6304], ["O", 0.7562, 0.3595, 0.6754], ["Be", 0.9931, 0.7166, 0.585], ["Be", 0.8539, 0.8663, 0.4162], ["O", 0.2929, 0.9664, 0.5049], ["O", 0.3126, 0.9998, 0.7387], ["O", 0.7712, 0.5874, 0.6914], ["O", 0.7903, 0.6139, 0.1864], ["Be", 0.3749, 0.9045, 0.0133], ["Be", 0.3428, 0.6892, 0.4088], ["O", 0.9454, 0.9794, 0.4405], ["O", 0.8262, 0.5022, 0.463], ["O", 0.1723, 0.7514, 0.0895], ["O", 0.2404, 0.6985, 0.3215], ["O", 0.086, 0.0932, 0.8887], ["Hf", 0.6281, 0.4807, 0.7514], ["O", 0.9716, 0.4594, 0.6829], ["O", 0.3515, 0.5939, 0.5133], ["Be", 0.1892, 0.2085, 0.2474], ["O", 0.3341, 0.0476, 0.0121], ["Hf", 0.2317, 0.1842, 0.9463], ["O", 0.5948, 0.4755, 0.1069], ["O", 0.5687, 0.6306, 0.6136], ["Hf", 0.6435, 0.3025, 0.0476], ["O", 0.2304, 0.5817, 0.7807], ["O", 0.5593, 0.0676, 0.328], ["O", 0.0076, 0.6242, 0.3096], ["Hf", 0.8887, 0.2498, 0.3061], ["O", 0.2409, 0.3811, 0.6037], ["Be", 0.0619, 0.8377, 0.7648], ["O", 0.2145, 0.2597, 0.1121], ["O", 0.8906, 0.7548, 0.5006], ["Be", 0.0351, 0.0856, 0.7567], ["O", 0.3696, 0.87, 0.1642], ["Be", 0.666, 0.9394, 0.5965], ["O", 0.9518, 0.289, 0.5139], ["O", 0.6018, 0.3312, 0.8689], ["O", 0.2762, 0.3234, 0.3325], ["O", 0.3594, 0.7986, 0.91], ["O", 0.1848, 0.51, 0.1497], ["O", 0.9792, 0.4112, 0.2791], ["O", 0.5585, 0.6469, 0.843], ["Be", 0.6348, 0.0111, 0.9763], ["Be", 0.4735, 0.7156, 0.9347], ["Be", 0.5623, 0.7366, 0.7206], ["Be", 0.3308, 0.2016, 0.3837], ["O", 0.7381, 0.331, 0.2251], ["Be", 0.4212, 0.8998, 0.5452], ["O", 0.9755, 0.9582, 0.7147], ["O", 0.8675, 0.1101, 0.1834], ["Hf", 0.7354, 0.6665, 0.5335], ["O", 0.5307, 0.7035, 0.0638], ["O", 0.6352, 0.64, 0.3785], ["Hf", 0.8282, 0.8757, 0.8075], ["Hf", 0.4655, 0.1039, 0.7389], ["Be", 0.5115, 0.8244, 0.1392], ["O", 0.7756, 0.1676, 0.4383], ["O", 0.45, 0.7826, 0.4437], ["Be", 0.1227, 0.6745, 0.3958], ["O", 0.0628, 0.1652, 0.2999], ["O", 0.7921, 0.9871, 0.9508]]}, "structure_after_r2scan": {"lattice_angstrom": [[10.973, 0.111, 0.094], [0.111, 11.085, -0.007], [0.094, -0.007, 10.62]], "sites_fractional": [["O", 0.9269, 0.1921, 0.7354], ["O", 0.3683, 0.235, 0.8303], ["O", 0.6, 0.0752, 0.8551], ["O", 0.1674, 0.9122, 0.2995], ["O", 0.8044, 0.728, 0.9161], ["O", 0.0709, 0.9669, 0.0848], ["O", 0.3059, 0.1038, 0.2931], ["Hf", 0.0061, 0.9877, 0.2576], ["Hf", 0.9069, 0.5767, 0.8211], ["Hf", 0.3386, 0.4, 0.1619], ["O", 0.534, 0.9332, 0.0359], ["O", 0.5316, 0.9963, 0.5815], ["O", 0.5957, 0.8447, 0.2539], ["O", 0.5771, 0.3632, 0.4384], ["Be", 0.0893, 0.8391, 0.0325], ["O", 0.1936, 0.7998, 0.719], ["Be", 0.3209, 0.8467, 0.7687], ["Be", 0.1974, 0.6677, 0.6619], ["Hf", 0.7364, 0.2073, 0.7843], ["Hf", 0.1968, 0.6022, 0.9807], ["O", 0.5864, 0.2083, 0.6602], ["Hf", 0.6329, 0.4754, 0.2973], ["Hf", 0.6938, 0.6275, 0.0309], ["Be", 0.2318, 0.024, 0.6223], ["Hf", 0.5907, 0.1822, 0.4771], ["Hf", 0.0779, 0.3122, 0.6574], ["Be", 0.8599, 0.4069, 0.5787], ["O", 0.1532, 0.3221, 0.83], ["O", 0.6853, 0.8213, 0.6919], ["Be", 0.0628, 0.5071, 0.2188], ["Be", 0.445, 0.6893, 0.5735], ["Be", 0.2614, 0.9852, 0.3682], ["O", 0.4319, 0.7999, 0.6734], ["O", 0.022, 0.8557, 0.9067], ["Hf", 0.4666, 0.0713, 0.1613], ["Hf", 0.3902, 0.4167, 0.4861], ["Be", 0.2441, 0.808, 0.2175], ["O", 0.4624, 0.4309, 0.6717], ["O", 0.7621, 0.0374, 0.6639], ["O", 0.3383, 0.4679, 0.9732], ["Hf", 0.9066, 0.1008, 0.5619], ["O", 0.8937, 0.8377, 0.2624], ["Be", 0.9181, 0.5139, 0.3513], ["O", 0.9629, 0.7323, 0.7236], ["O", 0.7933, 0.2244, 0.9673], ["Be", 0.5552, 0.7553, 0.3514], ["O", 0.4377, 0.4841, 0.3003], ["O", 0.7105, 0.8884, 0.4547], ["O", 0.0289, 0.568, 0.9563], ["Hf", 0.3148, 0.4129, 0.784], ["Be", 0.7959, 0.1051, 0.0576], ["O", 0.6437, 0.1133, 0.0931], ["Be", 0.0263, 0.9893, 0.9551], ["Be", 0.8955, 0.7019, 0.2387], ["O", 0.1125, 0.6604, 0.5369], ["O", 0.4047, 0.2202, 0.5022], ["O", 0.4666, 0.2593, 0.1315], ["O", 0.7612, 0.4988, 0.9094], ["Be", 0.6329, 0.9424, 0.3434], ["O", 0.1187, 0.1205, 0.6281], ["O", 0.7518, 0.3595, 0.6695], ["Be", 0.9921, 0.7143, 0.5809], ["Be", 0.8568, 0.8632, 0.4114], ["O", 0.2983, 0.9686, 0.5062], ["O", 0.3096, 0.002, 0.7448], ["O", 0.7723, 0.5872, 0.6862], ["O", 0.7973, 0.6182, 0.1842], ["Be", 0.3768, 0.9085, 0.0151], ["Be", 0.3388, 0.6889, 0.4125], ["O", 0.9444, 0.9728, 0.4419], ["O", 0.8175, 0.5007, 0.4532], ["O", 0.1755, 0.7503, 0.0882], ["O", 0.2407, 0.6984, 0.3201], ["O", 0.0812, 0.0933, 0.8878], ["Hf", 0.6293, 0.4832, 0.7509], ["O", 0.9671, 0.4562, 0.6806], ["O", 0.3468, 0.5988, 0.5244], ["Be", 0.1907, 0.2068, 0.2489], ["O", 0.3388, 0.0499, 0.0112], ["Hf", 0.2276, 0.1779, 0.9435], ["O", 0.599, 0.4766, 0.1094], ["O", 0.568, 0.6315, 0.6139], ["Hf", 0.6431, 0.3018, 0.0536], ["O", 0.228, 0.5787, 0.7811], ["O", 0.5589, 0.0639, 0.3316], ["O", 0.008, 0.6204, 0.3034], ["Hf", 0.8918, 0.2521, 0.3049], ["O", 0.237, 0.3819, 0.6024], ["Be", 0.0635, 0.8371, 0.7614], ["O", 0.2155, 0.2581, 0.1106], ["O", 0.8911, 0.7483, 0.4928], ["Be", 0.0332, 0.0858, 0.7537], ["O", 0.3703, 0.8738, 0.1672], ["Be", 0.6678, 0.9383, 0.5976], ["O", 0.9495, 0.289, 0.5081], ["O", 0.6043, 0.336, 0.8716], ["O", 0.2727, 0.3225, 0.3353], ["O", 0.3632, 0.8046, 0.9119], ["O", 0.1842, 0.5066, 0.1504], ["O", 0.9747, 0.411, 0.2683], ["O", 0.5612, 0.6501, 0.8473], ["Be", 0.6395, 0.0118, 0.9798], ["Be", 0.4725, 0.7177, 0.9399], ["Be", 0.564, 0.7375, 0.7232], ["Be", 0.3282, 0.2036, 0.3894], ["O", 0.7377, 0.3297, 0.2282], ["Be", 0.4234, 0.8995, 0.5474], ["O", 0.9784, 0.9593, 0.7122], ["O", 0.8733, 0.1109, 0.182], ["Hf", 0.733, 0.6713, 0.5299], ["O", 0.5278, 0.7043, 0.0718], ["O", 0.6301, 0.6402, 0.3745], ["Hf", 0.8304, 0.8759, 0.8071], ["Hf", 0.4658, 0.0999, 0.7431], ["Be", 0.5116, 0.8284, 0.1402], ["O", 0.7754, 0.1668, 0.438], ["O", 0.446, 0.7798, 0.4425], ["Be", 0.1212, 0.6691, 0.3901], ["O", 0.0645, 0.1635, 0.3021], ["O", 0.7934, 0.9873, 0.9538]]}, "run_times": ["r²SCAN and HSE06 on the channel's crystal in our DFT code (8 atoms): 44 s on 16 vCPUs (Intel Xeon).", "melt, quench and vibrations of the glass with PET-MAD, 6 runs (120 atoms): 1,316 to 4,186 s each on 4 vCPUs (AMD EPYC, Intel Xeon).", "r²SCAN relaxation of the glass in our DFT code, 6 runs (120 atoms): 196 to 1,055 s each on 16 vCPUs (AMD EPYC, Intel Xeon).", "levels of the glass in our DFT code, once with HSE06 and twice with dielectric-dependent PBE0, 6 runs (120 atoms): 458 to 954 s each on 16 vCPUs (AMD EPYC, Intel Xeon).", "melt and quench of the insulator on the channel with PET-MAD, 10 runs (248 atoms): 829 to 1,494 s each on 16 vCPUs (AMD EPYC, Intel Xeon).", "r²SCAN relaxation of the stack in our DFT code, 10 runs (248 atoms): 217 to 675 s each on 16 vCPUs (AMD EPYC, Intel Xeon)."]}